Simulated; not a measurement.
{"molecule": "Cu(NMe2)2", "what": "The cross section and rate for the ionisation of bis(dimethylamido)copper by electrons, with its polarisability, in the gas", "formula": "C4H12CuN2", "ligands": {"NMe2": "dimethylamido"}, "about": "Each species is calculated as one molecule in vacuum, in its lowest form found. Molecules are chosen to fill series, and some have never been made.", "series": ["The ions of M(NMe2)2, in the gas", "The ions of CuX2, in the gas"], "method": {"structure": "The lowest form found of the neutral, a doublet, from starts that the learned potential OrbMol-v2 proposed. It was relaxed in ωB97X-D3(BJ), in PySCF.", "cross_section": "The binary-encounter-Bethe (BEB) model of Kim and Rudd (Phys. Rev. A 50, 3954), a formula with no fitted constant, on the binding and kinetic energies of Hartree–Fock orbitals from PySCF 2.15.1. Those are in def2-TZVP. The level with the largest share (97%) of the orbital that ωB97X-D3(BJ)'s ion lacks is moved to ωB97M-V's vertical ionisation energy, as is any that lies above that, and the others keep Hartree–Fock's energies, which are often too deep. The rates depend strongly on those levels, so they're rougher than the peak. It's the total over all the ions that a collision gives, but leaves out excitation followed by autoionisation. Orbitals of like energies are listed together. Atoms beyond Ne have that basis uncontracted, and SBKJC core potentials, after Huo and Kim (Chem. Phys. Lett. 319, 576). Ionisation from those cores is left out.", "on_G₀W₀'s_levels": "The same sum, on ωB97X-D3(BJ)'s orbitals in that basis, with their binding energies from PySCF's G₀W₀ (density-fitted, by analytic continuation), and with no level moved. Each estimates a band of the photoelectron spectrum, without spin–orbit coupling, though beyond about 20 eV a real band often breaks up into satellites. Levels that DFT puts deeper than 40 eV only keep DFT's energies, and are marked so. A level's make-up is Löwdin's, in the free atoms' orbitals. Each spin has levels of its own, which only roughly stand for the ion's multiplets.", "dipole_and_polarisability": "ωB97M-V without its VV10 term, in PySCF, with all electrons in x2c-TZVPPall and diffuse functions. The polarisability is the electronic part alone, from the dipole in small static fields."}, "checks_against_measurements": ["On 1 measured peak cross section of a transition metal's compound, BEB on Hartree–Fock's levels is off by 0.30 Å² (2.0%), but that is too few to judge. BEB on G₀W₀'s levels is off by 9.7%.", "The rates, and the cross sections away from the peak, aren't checked.", "On 23 measured first photoelectron bands of transition metals' compounds (mostly closed shells), G₀W₀ is off by a mean of 0.25 eV (2.6%) and at most 0.7 eV, which passes the limit of 5% that was set beforehand. Their deeper levels aren't checked.", "On 16 measured polarisabilities (of hydrides, halides, three metallocenes and OsO4), ωB97M-V is off by a mean of 0.31 Å³ (3.6%), which passes the limit of 6% that was set beforehand, as do its trends. It had no case like this one, so this counts as unchecked."], "doubts": ["Some of these results are doubtful; see the notes after them."], "vertical_ionisation_energy_eV": {"ωB97M-V": 6.53, "PBE0-D3(BJ)": 6.55, "r²SCAN-D4": 6.56, "B2GP-PLYP-D3(BJ)": 5.84}, "Hartree–Fock_orbitals_[binding_eV,kinetic_eV,electrons]": [[6.6, 51.2, 1], [7.6, 51.9, 1, "moved to the ionisation energy"], [9.7, 103.4, 1], [9.9, 89.9, 1], [10.4, 171.8, 1], [11.6, 92.1, 1], [12.2, 68.9, 1], [12.2, 109.4, 1], [12.5, 58.2, 1], [12.6, 46.0, 1], [13.3, 28.1, 1], [13.3, 31.7, 1], [13.4, 182.3, 1], [13.7, 175.0, 1], [13.8, 256.0, 2], [14.3, 260.7, 2], [14.4, 83.5, 1], [14.9, 34.0, 2], [15.0, 77.9, 2], [15.0, 126.3, 1], [15.3, 98.6, 1], [15.4, 27.6, 3], [15.9, 42.4, 1], [15.9, 128.0, 1], [16.1, 54.5, 1], [17.0, 25.9, 1], [17.3, 46.1, 1], [17.8, 47.1, 1], [18.2, 36.5, 1], [18.5, 41.8, 1], [18.8, 38.9, 1], [21.1, 42.2, 2], [23.0, 42.7, 1], [23.9, 41.5, 1], [24.4, 36.7, 2], [26.8, 37.7, 2], [30.4, 46.6, 2], [32.5, 46.1, 1], [34.5, 51.0, 1], [92.3, 137.7, 5], [93.5, 138.7, 1], [141.3, 72.4, 2], [305.9, 436.0, 8], [422.9, 602.0, 4]], "BEB_cross_section_Å²": {"8 eV": 0.36, "10 eV": 0.866, "12 eV": 1.44, "15 eV": 2.67, "20 eV": 5.9, "30 eV": 11.2, "50 eV": 16.2, "70 eV": 17.7, "100 eV": 17.9, "200 eV": 15.2, "500 eV": 9.53, "1000 eV": 5.97}, "its_peak": {"eV": 86, "Å²": 18.0}, "BEB_rate_coefficient_for_Maxwellian_electrons_m³_per_s": {"kT = 2 eV": {"value": 1e-15, "with_the_methods'_highest_and_lowest_ionisation_energies": [1e-15, 1.3e-15]}, "kT = 3 eV": {"value": 5.1e-15, "with_the_methods'_highest_and_lowest_ionisation_energies": [5.1e-15, 6e-15]}, "kT = 5 eV": {"value": 2.5e-14, "with_the_methods'_highest_and_lowest_ionisation_energies": [2.5e-14, 2.7e-14]}, "kT = 10 eV": {"value": 1.2e-13, "with_the_methods'_highest_and_lowest_ionisation_energies": [1.2e-13, 1.2e-13]}}, "on_G₀W₀'s_levels": {"G₀W₀_levels_[binding_eV,kinetic_eV,electrons,make-up]": [[7.0, 38.7, 1, "76% N 2p"], [7.5, 82.9, 1, "69% N 2p"], [8.5, 42.5, 1, "73% N 2p, 21% H 1s"], [8.8, 146.5, 1, "46% Cu 3d, 24% Cu 4s"], [9.0, 145.4, 1, "44% Cu 3d, 22% Cu 4s"], [9.2, 161.5, 1, "64% Cu 3d, 23% N 2p"], [9.9, 248.4, 1, "90% Cu 3d"], [10.2, 258.3, 3, "96% Cu 3d"], [10.5, 266.2, 2, "100% Cu 3d"], [10.8, 46.1, 2, "56% N 2p"], [11.3, 229.0, 1, "85% Cu 3d"], [12.6, 105.8, 2, "34% Cu 3d, 29% C 2p"], [12.9, 35.0, 3, "53% C 2p, 34% H 1s"], [12.9, 37.9, 1, "52% C 2p, 35% H 1s"], [13.5, 28.3, 4, "59% C 2p, 38% H 1s"], [14.8, 35.7, 2, "48% C 2p, 30% N 2p"], [14.9, 49.3, 2, "44% C 2p, 29% N 2p"], [15.1, 26.3, 2, "52% C 2p, 26% H 1s"], [15.1, 30.4, 1, "52% C 2p, 26% H 1s"], [15.2, 36.4, 1, "47% C 2p, 22% H 1s"], [15.5, 28.9, 2, "50% C 2p, 25% H 1s"], [15.8, 43.9, 2, "38% C 2p, 30% N 2p"], [19.7, 42.9, 4, "31% H 1s, 22% C 2p"], [22.6, 38.3, 4, "48% C 2s, 31% H 1s"], [27.0, 48.2, 4, "44% N 2s, 27% C 2s"], [79.9, 137.7, 6, "100% Cu 3p", "DFT's"], [123.8, 72.2, 2, "99% Cu 3s", "DFT's"], [279.9, 435.5, 8, "99% C 1s", "DFT's"], [391.8, 601.5, 4, "100% N 1s", "DFT's"]], "BEB_cross_section_Å²": {"8 eV": 0.168, "10 eV": 0.775, "12 eV": 1.7, "15 eV": 3.65, "20 eV": 8.11, "30 eV": 14.6, "50 eV": 20.1, "70 eV": 21.5, "100 eV": 21.3, "200 eV": 17.7, "500 eV": 11.0, "1000 eV": 6.87}, "its_peak": {"eV": 79, "Å²": 21.6}, "BEB_rate_coefficient_for_Maxwellian_electrons_m³_per_s": {"kT = 2 eV": 1e-15, "kT = 3 eV": 6e-15, "kT = 5 eV": 3.2e-14, "kT = 10 eV": 1.5e-13}, "agreement": "Its first level, at 6.98 eV, is 7% above ωB97M-V's vertical ionisation energy. Its peak is 20% above that on Hartree–Fock's levels, and its rate at kT = 3 eV is 16% above theirs."}, "in_ωB97M-V": {"dipole_moment_D": 0.0, "mean_polarisability_Å³": 27.0}, "atoms_in_ωB97X-D3(BJ)_Å": "Cu 0.000 0.000 0.000; C 1.308 0.506 -2.489; N 1.124 0.847 -1.096; C 1.958 1.959 -0.699; H 2.360 0.225 -2.702; H 0.667 -0.341 -2.775; H 1.061 1.360 -3.151; H 1.807 2.206 0.363; H 1.735 2.867 -1.296; H 3.033 1.732 -0.846; C -1.309 -0.504 2.488; N -1.124 -0.847 1.097; C -1.957 -1.960 0.700; H -2.361 -0.224 2.700; H -0.669 0.343 2.775; H -1.062 -1.358 3.152; H -1.804 -2.208 -0.361; H -3.032 -1.733 0.846; H -1.733 -2.866 1.298", "notes_on_the_results": {"doubts": ["The double hybrid lies 0.69 eV outside the other functionals' range for the vertical ionisation energy. Either side may be wrong, as where one determinant describes a species badly.", "In ωB97M-V, Cu(NMe2)2⁺ at the neutral's structure is a mixture of spins (⟨S²⟩ is 0.94, against 0.00 for a pure singlet), and no energy is corrected for that."]}, "run_times": ["ωB97X-D3(BJ) relaxations of a neutral species, with its vibrations, and its single points in four functionals and with spin–orbit coupling, and its ions at that structure, its Hartree–Fock orbitals and its dipole in small fields, in PySCF (19 atoms): 1,921 s on 8 vCPUs (AMD EPYC).", "ωB97X-D3(BJ) single points of a neutral and its cation, with the neutral's Hartree–Fock orbitals and G0W0 levels, in PySCF (19 atoms): 431 s on 8 vCPUs (AMD EPYC)."]}